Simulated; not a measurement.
{"formula": "EuGeF6", "space_group": "Fm-3m", "property": "relaxed structure and formation energy", "method": {"name": "r²SCAN", "program": "dft", "known_error": "On oxides and halides in our tests, it missed measured formation enthalpies by 0.07 eV per atom and volumes by 1% on average. Its competing phases and elements may have used any of our builds. Put on one zero, their energies agreed within 0.13 meV per atom in nine of ten, but about one magnetic run in fifty ended in another state."}, "notes": ["A learned potential took the relaxation's first steps, and DFT finished it. No distortion of lower symmetry was looked for, except any that an order of spins or orbitals brings, so the crystal may be unstable against one.", "The hull is built from a list of measured and predicted phases of these elements, in the same method. Most of those were relaxed by a learned potential and then loosely by DFT, which in a few left the potential's cell as it was.", "r²SCAN can make the volume of a compound of divalent Eu 5% too small.", "Going by its formulas, the lowest mixture of competing phases holds more trivalent Eu than the crystal does. r²SCAN binds that ion too weakly, and so puts the crystal too low against that mixture, by up to about 50 meV per atom.", "r²SCAN can choose the wrong magnetic order, or give one to a crystal that really has none."], "structure": {"cell": {"a": 8.434}, "sites": [["Eu", "4a", 0, 0, 0], ["Ge", "4b", 0.5, 0.5, 0.5], ["F", "24e", 0.2862, 0, 0]], "relaxed_in": "r²SCAN", "before_relaxation": {"source": "a calculated one, made by putting other elements into a structure from the Materials Project or the Crystallography Open Database and relaxing it with the learned potential PET-OMat", "space_group": "Fm-3m", "cell": {"a": 8.52}, "sites": [["Eu", "4a", 0, 0, 0], ["Ge", "4b", 0.5, 0.5, 0.5], ["F", "24e", 0.2824, 0, 0]]}}, "values": {"formation_energy_eV_per_atom": -3.232, "energy_above_hull_meV_per_atom": 42, "cohesive_energy_eV_per_atom": 4.65, "band_gap_eV": 0.24, "gap_is_direct": true, "least_direct_gap_eV": 0.24, "density_g_per_cm3": 3.75, "volume_Å3_per_atom": 18.75, "magnetic_order": "ferromagnetic", "kind_of_order_is_decided_in_this_method": true, "net_moment_μB_per_formula_unit": 7.0, "dimensions_of_bonding": 3, "is_polar": false, "nearest_neighbours_Å": {"Ge–F": 1.8, "Eu–F": 2.41}, "neighbours": {"Eu": "6 F at 2.41 Å [EuF₆ octahedron]", "Ge": "6 F at 1.80 Å [GeF₆ octahedron]", "F": "1 Ge at 1.80 Å and 1 Eu at 2.41 Å"}, "lowest_mixture_of_other_formulas": [{"formula": "EuGeF7", "space_group": "P2_1/c", "share_of_atoms": 0.511, "formation_energy_eV_per_atom": -3.268, "structure_is_by_analogy": true}, {"formula": "Ge3F8", "space_group": "P2_1/c", "share_of_atoms": 0.25, "formation_energy_eV_per_atom": -2.385, "structure_is_from": "the Materials Project"}, {"formula": "Eu2F5", "space_group": "C2/c", "share_of_atoms": 0.239, "formation_energy_eV_per_atom": -4.216, "structure_is_from": "our own calculations"}], "energy_above_that_mixture_meV_per_atom": 42}, "notes_on_the_results": {"notes": ["Through its 6 F, Eu shares corners with 6 Ge. Through its 6 F, Ge shares corners with 6 Eu.", "The formation energy is relative to distorted bcc Eu (antiferromagnetic in r²SCAN), diamond Ge and F₂ molecules.", "Another structure of this formula, one built by analogy with a form of BaGeF₆, in space group R-3m, lies 39 meV per atom below the crystal. That structure has a formation energy of −3.271 eV per atom and 12.5 Å³ per atom, and is listed with 8 atoms in its primitive cell. On its own mesh of k-points, that structure's gap is 0.5 eV in r²SCAN (a full calculation may find another magnetic order, and a gap that differs by about 1 eV).", "The relaxed crystal is itself among the listed phases, one from OQMD.", "The band gap is direct, at Γ. Both edges of the gap belong to the majority spin. The valence bands are as high at L, to within 0.01 eV. r²SCAN puts europium's filled 4f states too high, so the real gap may be much wider than r²SCAN's."]}, "run_times": {"relaxation_and_ground_state": ["r²SCAN single point, 8 runs (spin-polarised): from 7 s (8 atoms, 108 k-points, light settings) to 17 s (16 atoms, 54 k-points, light settings) on 4 vCPUs (Intel Xeon), summing to 88 s.", "r²SCAN single point (16 atoms, 256 k-points, spin-polarised): 9 s on 16 vCPUs (AMD EPYC).", "r²SCAN relaxation (8 atoms, 7×7×7 k-mesh, spin-polarised, 5 steps): 9 s on 16 vCPUs (Intel Xeon).", "r²SCAN single point with band energies, 2 runs (8 atoms, 8×8×8 k-mesh, spin-polarised): 13 s (bands at 13 k-points) and 16 s (bands at 48 k-points) on 4 vCPUs (Intel Xeon).", "Together these used 13 vCPU-minutes."]}}